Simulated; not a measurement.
{"formula": "Sc4MoSi3", "space_group": "I4/mcm", "property": "relaxed structure and formation energy", "method": {"name": "r²SCAN", "program": "dft", "known_error": "On alloys and other crystals with few anions or none in our tests, it missed measured formation enthalpies by 0.05 eV per atom and volumes by 1.5% on average. Its competing phases and elements may have used any of our builds. Put on one zero, their energies agreed within 0.13 meV per atom in nine of ten, but about one magnetic run in fifty ended in another state."}, "notes": ["A learned potential took the relaxation's first steps, and DFT finished it. No distortion of lower symmetry was looked for, except any that an order of spins or orbitals brings, so the crystal may be unstable against one.", "The hull is built from a list of measured and predicted phases of these elements, in the same method. Most of those were relaxed by a learned potential and then loosely by DFT, which in a few left the potential's cell as it was.", "In our tests the cohesive energies of 22 transition metals missed by 0.4 eV per atom on average, and a compound carries its elements' errors in proportion.", "The states at the Fermi level are averaged over about 0.1 eV.", "A label such as Si1 counts that element's sites, in the structure's order.", "The formation energy is relative to hcp Sc (ferromagnetic in r²SCAN, unlike the real metal; the moments lower that metal by about 40 meV per Sc atom), bcc Mo and diamond Si.", "Our list of phases has no other structure of this formula, so none was compared."], "structure": {"cell": {"a": 10.407, "c": 5.254}, "sites": [["Sc", "16k", 0.0814, 0.2207, 0], ["Mo", "4b", 0, 0.5, 0.25], ["Si", "4a", 0, 0, 0.25], ["Si", "8h", 0.1525, 0.6525, 0]], "relaxed_in": "r²SCAN", "before_relaxation": {"source": "a guess, made by putting other elements into another crystal's structure, and relaxing or resizing it with learned potentials", "space_group": "I4/mcm", "cell": {"a": 10.398, "c": 5.192}, "sites": [["Sc", "16k", 0.0825, 0.2221, 0], ["Mo", "4b", 0, 0.5, 0.25], ["Si", "4a", 0, 0, 0.25], ["Si", "8h", 0.1538, 0.6538, 0]]}}, "values": {"formation_energy_eV_per_atom": -0.751, "energy_above_hull_meV_per_atom": 15, "cohesive_energy_eV_per_atom": 5.22, "band_gap_eV": 0.0, "states_at_fermi_level_per_eV_per_atom": 0.7, "unenhanced_sommerfeld_coefficient_mJ_per_K2_per_mol_of_atoms": 1.65, "density_g_per_cm3": 4.2, "volume_Å3_per_atom": 17.78, "magnetic_order": "none", "dimensions_of_bonding": 3, "is_polar": false, "nearest_neighbours_Å": {"Mo–Si": 2.6, "Si–Si": 2.63, "Sc–Si": 2.77}, "neighbours": {"Sc": "6 Si at 2.77 to 3.03 Å, 7 Sc at 2.91 to 3.46 Å and 2 Mo at 3.30 Å", "Mo": "4 Si at 2.60 Å, 2 Mo at 2.63 Å and 8 Sc at 3.30 Å", "Si1": "2 Si at 2.63 Å and 8 Sc at 2.78 Å", "Si2": "2 Mo at 2.60 Å and 8 Sc (2 at 2.77, 2 at 2.86 and 4 at 3.03 Å)"}, "lowest_mixture_of_other_formulas": [{"formula": "Sc5Si3", "space_group": "P6_3/mcm", "share_of_atoms": 0.625, "formation_energy_eV_per_atom": -0.81, "structure_is_from": "the Materials Project"}, {"formula": "ScMoSi", "space_group": "Pnma", "share_of_atoms": 0.234, "formation_energy_eV_per_atom": -0.662, "structure_is_from": "OQMD"}, {"formula": "Sc2Mo3Si4", "space_group": "Pnma", "share_of_atoms": 0.141, "formation_energy_eV_per_atom": -0.745, "structure_is_from": "the Materials Project"}], "energy_above_that_mixture_meV_per_atom": 15}, "notes_on_the_results": {"notes": ["The relaxed crystal is itself among the listed phases, one built by analogy with a form of U₄MoSi₃.", "No lower state came from starting with parallel or opposed spins."]}, "run_times": {"relaxation_and_ground_state": ["The learned potential PET-MAD, first guess at the structure, which DFT may not use (16 atoms): 13 s on 4 vCPUs (AMD EPYC).", "r²SCAN single point, 6 runs (16 atoms): from 13 s (160 k-points, light settings) to 31 s (160 k-points, spin-polarised, light settings) on 4 vCPUs (AMD EPYC), summing to 2.2 min.", "r²SCAN single point, 5 runs (spin-polarised, light settings): from 7 s (16 atoms, 160 k-points) to 17 s (32 atoms, 80 k-points) on 16 vCPUs (AMD EPYC), summing to 62 s.", "r²SCAN relaxation (16 atoms, 160 k-points, 6 steps): 10 s on 16 vCPUs (AMD EPYC).", "r²SCAN single point with band energies (16 atoms, 160 k-points, bands at 129 k-points): 14 s on 16 vCPUs (AMD EPYC).", "Together these used 33 vCPU-minutes."]}}